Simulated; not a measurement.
{"formula": "HfTi2V", "space_group": "P4/mmm", "property": "plasma frequency and Fermi velocity", "method": {"name": "r²SCAN", "program": "The DFT code and BoltzTraP2 26.3.1", "known_error": "In our tests on 28 metals, its plasma frequencies missed the measured ones by 13% in the median and were mostly too high, most of all in the magnets Fe and FeSn, at 1.7 and 2.6 times the measured."}, "notes": ["BoltzTraP2 interpolated the bands from 147 irreducible k-points. The sums over the Fermi surface are at 300 K, without spin–orbit coupling. The plasma frequency is Drude's, unscreened. All electrons are taken to have one mean free path λ, which isn't calculated. Correlations that make electrons heavier are left out.", "These are the figures of the magnetic order that is given, and can change much with that order.", "The remaining notes are on the crystal's structure and ground state.", "r²SCAN can give a metal moments that are too large, or that the real one lacks, and can choose the wrong order."], "structure": {"cell": {"a": 3.179, "c": 7.13}, "sites": [["Hf", "1a", 0, 0, 0], ["Ti", "2h", 0.5, 0.5, 0.2773], ["V", "1b", 0, 0, 0.5]], "relaxed_in": "r²SCAN", "starting_structure": "a calculated one from the Alexandria database"}, "values": {"plasma_frequency_eV": 3.59, "rms_fermi_velocity_1e5_m_per_s": 2.97, "resistivity_times_mean_free_path_1e-16_ohm_m2": 12.1, "lowest_plasma_frequency_eV": 3.26, "highest_plasma_frequency_eV": 3.74, "resistivity_times_mean_free_path_along_best_axis_1e-16_ohm_m2": 10.9, "resistivity_times_mean_free_path_along_worst_axis_1e-16_ohm_m2": 15.6}, "ground_state": {"method": "r²SCAN", "program": "dft", "energy_above_hull_meV_per_atom": 43, "magnetic_order": "antiferromagnetic"}, "notes_on_the_results": {"notes": ["The plasma frequency is 3.74 eV in the ab plane and 3.26 along c, with a root mean square of 3.59. On their own k-mesh, these sums have 1.01 states per eV and atom at the Fermi level.", "The resistivity times λ is 10.9 × 10⁻¹⁶ Ω m² in the ab plane and 15.6 along c, with a harmonic mean of 12.1."]}, "run_times": {"this_property": ["r²SCAN single point with band energies, 3 runs (8 atoms, 2,048 k-points, spin-polarised): from 40 s (bands at 320 k-points) to 73 s (bands at 147 k-points) on 16 vCPUs, summing to 3.0 min.", "BoltzTraP2, band interpolation and Boltzmann transport, 2 runs (8 atoms): 7 s (26 bands, 65 irreducible k-points) and 7 s (24 bands, 147 irreducible k-points) on 4 vCPUs (AMD EPYC).", "Together these used 48 vCPU-minutes."]}}